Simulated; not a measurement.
{"formula": "CuAl3P2Se2", "space_group": "P-4m2", "property": "point defect", "of": {"defect": "Tb on Cu's site"}, "method": {"name": "r²SCAN supercell at one k-point, searched from several starting structures in PBEsol, corrected for its size, and set against HSE06's band edges, with the 4f electrons of Tb held in the core, as many as Tb³⁺ has", "program": "VASP 6.6.1, with our DFT code for the band edges and the permittivity, and pydefect 0.10.1 for the correction", "known_error": "This sort of defect wasn't checked systematically, but donors' levels deeper than 0.1 eV were 0.4 eV from measured ones on average, and anion vacancies' 0.6 eV; any level at which the 4f shell of Tb gains or loses an electron is missing, and so is any charge that needs one; formation energies were 0.5 eV off for Schottky and Frenkel pairs, nearly all in halides, and a like calculation of neutral oxygen vacancies was 0.8 eV off."}, "notes": ["Charges from +2 to 0 were calculated, in a supercell of 64 atoms whose images lie 11.0 Å apart. There, at one mean-value k-point, away from Γ, VASP relaxed ten defect structures with PBEsol, and then, with r²SCAN, the best at each charge that the defect held. A relaxation stops, often at its first step in the second functional, once it is predicted to gain under 4 meV more in the first or 8 meV in the second, and that gain is counted. One that runs out of steps may have up to 50 meV left. The size correction (after Kumagai and Oba) uses a static permittivity of 9.1 to 9.2 by axis.", "The 4f electrons of Tb are held in the core, so any band edge, level or trapping that they would bring is left out.", "Only the nearest neighbours are listed, so longer bonds may be left out.", "The remaining notes are on the crystal's structure and ground state.", "r²SCAN puts Cu's and Ag's filled d levels too high, so such a compound's gap is typically 0.6 to 1.1 eV too narrow, and can close."], "caution": "Some of these results are doubtful; see the notes after them.", "values": {"host_band_gap_eV": 1.91, "stable_charges": [2, 1], "further_charges_may_be_stable": true, "transition_levels": [{"charges": "+2/+1", "above_valence_band_eV": null, "below_conduction_band_eV": null}], "formation_energy_with_fermi_level_at_valence_band_top_eV": {"+2": 0.85, "+1": null}, "formation_energy_with_fermi_level_in_mid_gap_eV": 2.75, "growth_for_these_energies": {"favours_the_defect": "most", "chemical_potentials_from_elements_at_0_K_eV": {"Tb": -4.01, "Cu": 0.0}, "in_equilibrium_with": ["the phases into which the crystal would decompose, in its place", "elemental Cu", "solid CuAlSe₂ from the Materials Project", "solid CuAl₅Se₈ (structure by analogy)", "solid Tb₃AlSe₆ from Alexandria"]}}, "structure": {"cell": {"a": 3.891, "c": 11.126}, "sites": [["Cu", "1a", 0, 0, 0], ["Al", "1d", 0, 0, 0.5], ["Al", "2f", 0.5, 0.5, 0.2558], ["P", "2g", 0, 0.5, 0.3773], ["Se", "2g", 0, 0.5, 0.8731]], "relaxed_in": "r²SCAN", "starting_structure": "a calculated one, made by putting other elements into a structure from the Materials Project or the Crystallography Open Database and relaxing it with the learned potential PET-OMat"}, "ground_state": {"method": "r²SCAN", "program": "our DFT code", "energy_above_hull_meV_per_atom": 6, "magnetic_order": "none"}, "notes_on_the_results": {"notes": ["Aligned by the mean electrostatic potential, HSE06's valence-band top lies 0.67 eV below r²SCAN's, and its conduction-band bottom 0.03 eV above r²SCAN's, whose gap is 1.20 eV with the supercell's settings. Unless it is said below, a deep level stays put while those edges move, so its depth changes by that edge's shift.", "The level (+2/+1) isn't settled: at a charge of +1, no state was found that holds its electron, but with a calculated band mass of 0.49 free-electron masses that would be bound too tightly for a hydrogen-like model. It isn't known whether the defect can turn negative.", "At a charge of +2, it has 4 Se at 2.68 to 2.71 Å, where Cu had 4 Se at 2.40 Å.", "These energies put the crystal 6 meV per atom above its competing phases of other formulas, which is within the functional's error, so it is taken as level with them, which narrows the chemical potentials' range or fixes them.", "These further numbers aren't settled. With a calculated band mass of 0.49 free-electron masses, a hydrogen-like model would bind the electron at a charge of +1 by roughly 0.31 eV, though it doesn't hold for so tight an orbit.", "Whether a charge more negative than +1 is stable isn't known, since that turns on an energy that this method can't give.", "These numbers aren't settled, and are only for information. With the Fermi level at the valence-band top, the formation energy came out at 2.50 eV or less at a charge of +1 and 4.33 eV or less at 0. A bound isn't a run's energy, but that of the next charge with a weakly bound carrier added."]}, "run_times": {"this_property": ["Our DFT code, r²SCAN single point (8 atoms, 50 k-points): 7 s on 4 vCPUs (AMD EPYC).", "Our DFT code, HSE06 single point with band energies (8 atoms, 147 k-points, bands at 3 k-points): 71 s on 16 vCPUs (AMD EPYC).", "Our DFT code, r²SCAN single point with band energies (8 atoms, 128 k-points, bands at 4 k-points): 8 s on 4 vCPUs (AMD EPYC).", "Our DFT code, r²SCAN DFPT Γ-point phonons, permittivity and Born charges with their ground state (8 atoms, 128 k-points, further k-points of its own for the field's response): 35 s on 16 vCPUs (AMD EPYC).", "pydefect, finite-size charge corrections, 6 runs: 2 to 3 s each on 4 vCPUs, summing to 13 s.", "Its runs, timed or not, include those on the perfect crystal, and any on an element, but not those behind its hull of competing phases."]}}